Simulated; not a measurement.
{"film": "Ir", "face": "Ir(111)", "precursor": "Ir(Me-amd)(CO)2", "co_reactants": ["B2H6"], "abbreviations": {"HMe-amd": "N,N'-dimethylacetamidine, C4H10N2", "Me-amd": "N,N'-dimethylacetamidinate, C4H9N2"}, "about": "A calculated cycle of thermal atomic layer deposition (ALD), in growth on one face of the film itself, so it says nothing of nucleation on another material. Its values are calculated, and use a measurement only where they say so. The precursor and the process may never have been tried, and volatility wasn't calculated. * marks an adsorbed species, (g) a gas and (s) a solid. Formulas show which atoms are joined, and no multiple bonds.", "caveat": "In rev-vdW-DF2's tests of this slab with Cl, CO and an adatom, a finer k-mesh than the energies' moved an energy of adsorption by up to 0.02 eV (1.0%), a wider cell (where the site was the same) by 0.05 eV (2.3%), and more held layers by 0.06 eV (2.9%), where the percentages are of those energies' mean size.", "series": ["Thermal ALD on Ir(111) with B2H6, in which the metal's precursor changes", "Thermal ALD on Ir(111) from Ir(Me-amd)(CO)2, in which the co-reactant changes", "Thermal ALD from Ir(Me-amd)(CO)2 and B2H6, in which the film or its face changes"], "conditions": "Ir(Me-amd)(CO)2 at 10 Pa for 2 s, then B2H6 at 100 Pa for 10 s, each followed by 5 s in vacuum. Single BH3 units are in equilibrium with larger molecules, which are taken to land as such units with no barrier.", "method": {"slab": "The slab was cut from the crystal at rev-vdW-DF2's lattice (a = 3.859 Å), and is 11.1 Å thick, with its lowest 67% of atoms held.", "dft": "Plane-wave PAW DFT in our DFT code. Each adsorbed fragment and each step was calculated alone on a slab about 11 to 14 Å wide. Learned potentials proposed poses and paths, and rev-vdW-DF2 gave the structures and the adsorbates' harmonic vibrations. r²SCAN+rVV10, optB88-vdW and RPBE are single points on those. optB88-vdW is close kin to rev-vdW-DF2, so their agreement shows little. RPBE has no dispersion, and can leave a molecule unbound on those structures, which acts as a false barrier to its landing, so its kinetics means little for bulky precursors.", "network": "The steps were listed by rule: the loss of each ligand, the scissions of small fragments, chosen transfers of H and of ligands, and the ways to volatile products. A step outside that list may be faster. A metal complex or silane that any of our cycles doses is taken only in the pose in which it lands, even where a step makes it on the face. Some have a form that is lower by 0.2 to about 2 eV, so such a step can be far too slow. A larger ligand breaks down only by the one or two routes that a rough search with the learned potential PET-MAD found easiest, and takes H in one order. That choice matters: for one Ru precursor, adding other cycles' carbon fragments cut the growth 7 to 600 times, and the precursor's own deposition thousands of times.", "rates": "Harmonic transition-state theory, on the adsorbates' own modes less a saddle's lowest, with those under 50 cm⁻¹ raised to that, and ideal gases with their full entropy. There's no tunnelling, and equivalent paths count once. Diffusion and a molecule's landing in its adsorbed state are assumed to have no barrier. An atom joins or leaves a solid, with no barrier, as a bare adatom. On a flat face a lone one usually lies well above the solid, so the last ligand may leave more easily at a real step or island. A metal atom can also do so with one of the face's O, as at a kink, and in a further run with one halogen. Either can give etching, which may or may not be real. Where DFT's layers of a compound film's own elements, or of Al or Zn, gather into islands, atoms also pass straight between those and the solids, which can speed etching as well as growth, though a step's values are a lone adatom's. Other atoms first have to leave theirs.", "simulation": "Our own mean-field rate equations, with 15 sites a nm² and nothing fitted to measurements, ran from the clean face for up to 100 cycles. Residues can go on building up for thousands, so even a growth that isn't marked as still changing may later fall, or stop. By-products never return, one with a metal, Si or B but no C or H leaves no faster than its vapour pressure in that functional allows (where it isn't also a reactant, and the calculated solids and 100 Pa of O2 can make it up; RPBE's is often many powers of ten above the others', and can give false etching), and the face keeps its structure. In a cycle, residues stay on top and block the face, and a solid that their chemical potentials favour is only noted. The precursor was also run by itself, on the steps that all its cycles on this face share, and once more with its metal's carbides, nitrides, oxides and phosphides free to grow and one atomic layer of the film within reach. Any carbon of its own can also become graphite, with no barrier, in a third such run, and in no other. In those three its own O, and its N except on a nitride, are crowded as its other fragments are. No other solid has a surface of its own, so the model can miss the growth of an oxide that ends a real window. The cycles ended sooner only where they repeated exactly, or were very slow to integrate. Any others are marked as still changing if their deposit varied by over 5% plus 0.005 atoms a nm² in the last 30, unless they swing. A swing's mean can depend on the time steps. Si or B that nothing takes up stays adsorbed, so its dose limits itself by assumption. Bare foreign adatoms that are under 1e-20 a site name no solid, unless the face also holds islands of them, or bare carbon chains.", "crowding": "A fragment's binding weakens as in DFT's layers of it, or of one with the same two or more atoms other than H, and steeply beyond the densest, which a small cell can make too sharp for a large ligand. Any other, and NH3, is raised by the layer's spreading pressure times its van der Waals footprint, and if it's volatile by at most its binding. Any attraction in DFT's layers is left out, unless single atoms gather into islands. A gas with a calculated vapour pressure counts as volatile above 1e-4 Pa, a sharp switch that can itself start or stop the growth. Only this cycle's own layers lend their curves, so another cycle on this face may crowd the same fragment differently. A molecule that may lie on top of the layer takes almost no room, so one that evaporates slowly can pile up past a layer. A metal complex's saddle is raised as its reactants are, and any other by the mean of its two sides. There are no hydrogen bonds between unlike species, so NH3 and H2O are hindered too much. In 5678 of our rev-vdW-DF2 calculations of a fragment or a saddle in a layer of another, made after this rule was chosen, the mean rise was 0.52 eV, and 0.80 eV by this rule, whose mean error was 0.50 eV (77% of the rises' mean size). 40% of those layers were of O, CO, Cl or F, and 75% on pure metals. A full layer can jam, since a step's products need their whole size in it, which can give a false lack of growth. Growth can be very sensitive to those sizes: making one residue 7% smaller cut one cycle's a hundredfold, and giving fragments that differ only in H their own sizes, in place of one, moved some onsets by over 200 K, in several functionals alike. The model also assumes that H crowds only H, that bare metal atoms crowd only each other, that a co-reactant's own O, N, halogen, Si, B, Al or Zn species crowd only each other (but for O beside a halide or oxide precursor), and that all the rest crowd each other. In DFT's layers those groups do crowd each other. The assumption stands in for a real layer's defects and for reactions on top of it, so the groups' amounts can add up to more than a real face holds. One further run has a single group. Where a layer was calculated in two cells, and its lone fragment binds more strongly in the wider one than in the narrower, that gain is left out, as is any smaller repulsion. B with one or two H or halogens and no layer of its own is assumed to be crowded as B is, since by its footprint a full layer of B could never leave."}, "checks_against_measurements": ["This model missed our pass mark against published processes (70% of each outcome right, and temperatures within 50 K, better than guessing their median and 75% in order). So did an earlier version, whose cases guided its changes. It ran at its own doses, on flat faces, and is fitted to no case, but wasn't built blind to any. Growth counted, self-limited or not, at any temperature that the paper tried, unless one foreign solid stayed favoured. The figures are rev-vdW-DF2's. Its new cases are too few for a pass. Of 6 processes that grew the metal, it grew it in 3, but all of those are just old cases with one more dose. In 6 that grew an oxide or a nitride, it grew no metal, but nothing else either. For 7 precursors, its temperatures of decomposition were a mean 219 K from the published ones (42% of the absolute temperature; +162 K with its sign), or 120 K (23%; +40 K) if their carbon can become graphite, against 85 K for guessing their median. Many of the published ones are only upper bounds, and one is disputed. On the old cases, which are no test of the changes, it grew the metal in 19 of the 24 that did (RPBE in 4, and rev-vdW-DF2 in 2 if every adsorbate crowds every other), and wrongly in 3 of the 11 that didn't. It was off by 78 K (16%; +58 K) in 18 lowest reported temperatures of growth, against 47 K for guessing, and by 267 K (50%; +255 K) in 8 of decomposition, or 126 K (24%; +37 K) with graphite, against 86 K. Temperatures outside 50 to 650 °C count as those ends, and without graphite 9 of the 15 precursors didn't decompose below 650 °C. Most of the processes that grew the metal burn the ligands of Ru, Rh or Ir, and none confirms the model's growth from a chloride, or of a silicide or an aluminide.", "Against the tabulated enthalpies of 26 whole reactions of 12 precursors (halides, carbonyls and RuO₄), for each molecule of precursor, the mean absolute error was 1.57 eV (47% of the mean size) in rev-vdW-DF2, 1.59 (47%) in r²SCAN+rVV10, 1.94 (57%) in optB88-vdW and 1.76 (52%) in RPBE. Every one was too far uphill in every method, so the methods' spread doesn't show this error. VASP repeated three of them in all but RPBE, and was a further 0.05 to 0.36 eV uphill (2% to 13% of the error). In rev-vdW-DF2, 93 differences between them of over 0.3 eV (5.1 on average) were 15% off, and 95% had the right sign. So rev-vdW-DF2 missed our pass mark (0.5 eV and 15%). For 3 that burn two precursors' ligands, the mean absolute error was 5.53 eV (8.9% of the mean size) in rev-vdW-DF2, 4.46 (7.1%) in r²SCAN+rVV10, 5.67 (9.1%) in optB88-vdW and 4.88 (7.8%) in RPBE. So rev-vdW-DF2 missed our pass mark (the same).", "Against 15 barriers of small molecules on Ru, Rh, Ir and NiAl, derived from measurements (three are those of functionals that match molecular beams, one of them RPBE), the mean absolute error was 0.41 eV (46% of the mean size) in rev-vdW-DF2, 0.50 (55%) in r²SCAN+rVV10, 0.35 (39%) in optB88-vdW and 0.16 (18%) in RPBE. On average rev-vdW-DF2 put the 7 from the gas 0.56 eV (77%) too low, the 5 splittings on the surface 0.29 eV (31%) too low and the 3 recombinations 0.28 eV (22%) too high. In rev-vdW-DF2, 29 differences between them of over 0.2 eV (0.87 on average) were 58% off, and 86% had the right sign. So rev-vdW-DF2 missed our pass mark (0.2 eV and 25%, with differences under 50% off and 85% right in sign). RPBE met it. Trends between faces are barely tested. No measured case had a halogen, a precursor or a large ligand, or was on Mo or a silicide.", "Against 9 binding energies of H, O and small molecules on Ru, Rh and Ir, derived from measurements, the mean absolute error was 0.33 eV (29% of the mean size) in rev-vdW-DF2, 0.49 (43%) in r²SCAN+rVV10, 0.33 (29%) in optB88-vdW and 0.29 (25%) in RPBE. In rev-vdW-DF2, all of them were too strong. RPBE's error is mostly that of NH₃ and two alkanes, which it binds too weakly or not at all. In rev-vdW-DF2, 7 differences between them of over 0.2 eV (0.61 on average) were 25% off, and 100% had the right sign. So rev-vdW-DF2 missed our pass mark (0.2 eV and 25%, with differences under 50% off and 85% right in sign). Trends between faces are barely tested. No measured case had a halogen, a precursor or a large ligand, or was on Mo or a compound."], "this_network": {"fragments": 89, "steps": {"with a saddle": 134, "with no saddle on their lowest proposed path": 1, "with an estimated top": 2}, "layers": 19}, "how_steps_are_given": "Each functional's list is the reaction energy and the barrier (electronic, in eV), and log10 of the rate constant per second at 200, 300 and 400 °C. All are for the bare face, and count from reactants that lie apart, so crowding changes them. A rate is the constant times each reactant's coverage, and a landing's is for one site at its dose's pressure. The bonds and the prefactor are rev-vdW-DF2's, and the prefactor goes with the electronic barrier at 300 °C. The lists of fastest steps rank only scissions, chosen transfers and desorption, and not additions or most other reverse steps, which may be faster.", "cycle": {"simulation": "rev-vdW-DF2's at 175 °C", "outcome": "unlimited growth, with solid BN favoured", "its last cycle's balance for each Ir atom, to two figures, without traces but with side reactions, which an endless supply of gas can make huge": "Ir(Me-amd)(CO)2(g) → Ir(s) + 0.92 CH3NC(CH3)NCH2(g) + 0.13 CH3CN(g) + 0.069 HCN(g) + 2 CO(g) + 0.63 H2(g)", "doubt": "For its gases to leave at 175 °C, the model's crowding has to weaken their binding: CH3NC(CH3)NCH2's by at least 1.4 eV. On a real face they may stay, or react in another way.", "route": "One closed route along that cycle's net flows, for one unit of Ir. Others run beside it, so its net reaction needn't be the balance. On balance this route takes up no B2H6.", "net": {"reaction": "Ir(Me-amd)(CO)2(g) → Ir(s) + CH3NC(CH3)NCH2(g) + 2 CO(g) + 1/2 H2(g)", "electronic energy, and free energy at 200, 300 and 400 °C with each gas at 1 bar, in eV": {"rev-vdW-DF2": [2.55, 0.64, 0.3, -0.04], "r²SCAN+rVV10": [2.72, 0.8, 0.46, 0.12], "optB88-vdW": [2.55, 0.63, 0.29, -0.05], "RPBE": [2.53, 0.61, 0.27, -0.07]}, "agreement": "The functionals agree on the sign at 300 °C, where they differ by up to 0.19 eV, or 58% of its mean size.", "by_other_methods": {"about": "Enthalpy at 298 K, partly from measurement. The gases and the solid's free atoms are in each method, in Gaussians, with rev-vdW-DF2's vibrations. The atoms condense by their elements' measured enthalpies of sublimation (CRC Handbook, 2000), and a compound forms from its elements in rev-vdW-DF2. It has no spin–orbit coupling, whose lowering of a heavy atom would put deposition further downhill. No rate or simulation uses it. Against the tabulated enthalpies of 12 reductions of gaseous halides and oxides by H₂, the mean absolute error was 0.46 eV (20% of the mean size) in ωB97M-V, 0.55 (23%) in ωB97M(2) and 0.35 (15%) in CCSD(T). So ωB97M-V missed our pass mark (0.5 eV and 15%). On the 26 reactions by which the slabs' methods were checked, the mean absolute error was 0.72 eV (21% of the mean size) in ωB97M-V, 0.85 (25%) in ωB97M(2) and 0.32 (9.4%) in CCSD(T). On the 3 that burn ligands, the mean absolute error was 1.68 eV (2.7% of the mean size) in ωB97M-V, 1.68 (2.7%) in ωB97M(2) and 0.32 (2.1%) in CCSD(T) (on the 1 that gave a value). No scored case had Rh or Ir.", "enthalpy_at_25_°C_eV": {"CCSD(T)": 2.01, "ωB97M-V": 1.7, "ωB97M(2)": 2.52}}}, "doses": [{"dose": "Ir(Me-amd)(CO)2", "sum": "Ir(Me-amd)(CO)2(g) → Ir(s) + CH3NC(CH3)NCH2(g) + 2 CO(g) + 1/2 H2(g)", "steps": [{"step": "Ir(Me-amd)(CO)2(g) → Ir(Me-amd)(CO)2*", "rev-vdW-DF2": [-3.39, 0.0, 3.6, 3.6, 3.6], "r²SCAN+rVV10": [-3.96, 0.0, 3.6, 3.6, 3.6], "optB88-vdW": [-3.36, 0.0, 3.6, 3.6, 3.6], "RPBE": [-1.46, 0.0, 3.6, 3.6, 3.6]}, {"step": "Ir(Me-amd)(CO)2* → Ir(CH3NC(CH3)NCH2)(CO)2* + H*", "rev-vdW-DF2": [-0.35, 0.47, 6.1, 6.7, 7.1], "r²SCAN+rVV10": [-0.49, 0.4, 6.9, 7.3, 7.6], "optB88-vdW": [-0.21, 0.52, 5.6, 6.3, 6.8], "RPBE": [0.4, 1.27, -2.5, -0.4, 1.1], "bonds_at_the_saddle": "C–H 1.64 Å", "log10_prefactor": 10.8}, {"step": "Ir(CH3NC(CH3)NCH2)(CO)2* → Ir(CO)2* + CH3NC(CH3)NCH2*", "rev-vdW-DF2": [-0.12, 0.28, 9.3, 9.9, 10.2], "r²SCAN+rVV10": [-0.11, 0.29, 9.2, 9.7, 10.1], "optB88-vdW": [-0.2, 0.27, 9.4, 10.0, 10.3], "RPBE": [-0.58, 0.25, 9.6, 10.1, 10.5], "bonds_at_the_saddle": "Ir–C 2.21 Å", "log10_prefactor": 12.3}, {"step": "CH3NC(CH3)NCH2* → CH3NC(CH3)NCH2(g)", "rev-vdW-DF2": [3.32, 3.32, -14.9, -9.0, -4.8], "r²SCAN+rVV10": [3.77, 3.77, -19.8, -13.0, -8.2], "optB88-vdW": [3.23, 3.23, -13.9, -8.1, -4.1], "RPBE": [1.62, 1.62, 3.2, 6.0, 8.0], "log10_prefactor": 20.2}, {"step": "Ir(CO)2* → Ir(CO)* + CO*", "rev-vdW-DF2": [-0.04, 0.29, 9.3, 9.8, 10.2], "r²SCAN+rVV10": [-0.11, 0.22, 10.0, 10.4, 10.7], "optB88-vdW": [-0.03, 0.3, 9.2, 9.7, 10.1], "RPBE": [0.04, 0.43, 7.8, 8.6, 9.2], "bonds_at_the_saddle": "Ir–C 2.98 Å", "log10_prefactor": 12.4}, {"step": "Ir(CO)* → Ir* + CO*", "rev-vdW-DF2": [0.11, 0.48, 7.4, 8.2, 8.8], "r²SCAN+rVV10": [0.08, 0.45, 7.6, 8.4, 9.0], "optB88-vdW": [0.12, 0.52, 6.9, 7.9, 8.5], "RPBE": [0.26, 0.73, 4.7, 6.0, 7.0], "bonds_at_the_saddle": "Ir–C 2.27 Å", "log10_prefactor": 12.4}, {"step": "CO* → CO(g)", "times": "2", "rev-vdW-DF2": [2.18, 2.18, -6.5, -2.7, 0.0], "r²SCAN+rVV10": [2.43, 2.43, -9.2, -4.8, -1.8], "optB88-vdW": [2.13, 2.13, -6.0, -2.3, 0.4], "RPBE": [1.8, 1.8, -2.5, 0.7, 2.9], "log10_prefactor": 16.5}, {"step": "2 H* → H2*", "times": "1/2", "rev-vdW-DF2": [0.96, 1.01, 4.0, 6.0, 7.3], "r²SCAN+rVV10": [1.18, 1.19, 2.2, 4.4, 6.0], "optB88-vdW": [0.88, 0.95, 4.7, 6.5, 7.8], "RPBE": [0.77, 0.93, 4.9, 6.7, 7.9], "bonds_at_the_saddle": "H–H 0.76 Å", "log10_prefactor": 14.9}, {"step": "H2* → H2(g)", "times": "1/2", "rev-vdW-DF2": [0.05, 0.05, 11.1, 11.0, 11.0], "r²SCAN+rVV10": [0.06, 0.06, 11.0, 10.9, 10.9], "optB88-vdW": [0.06, 0.06, 11.0, 10.9, 10.9], "RPBE": [-0.02, 0.0, 11.8, 11.6, 11.5], "log10_prefactor": 11.4}, {"step": "Ir* → Ir(s)", "reaction_energy_eV": {"rev-vdW-DF2": -1.83, "r²SCAN+rVV10": -1.93, "optB88-vdW": -1.73, "RPBE": -1.72}}]}]}, "competing_reactions": {"fastest_steps_of_each_reactant_and_ligand": {"Ir(Me-amd)(CO)2*": [{"step": "Ir(Me-amd)(CO)2* → Ir(Me-amd)(CO)* + CO*", "rev-vdW-DF2": [-0.36, 0.07, 8.9, 9.0, 9.0], "r²SCAN+rVV10": [-0.52, 0.0, 10.0, 9.9, 9.8], "optB88-vdW": [-0.37, 0.14, 8.1, 8.3, 8.4], "RPBE": [0.11, 0.82, 0.9, 2.3, 3.4], "bonds_at_the_saddle": "Ir–C 2.39 Å", "log10_prefactor": 9.5}, {"step": "Ir(Me-amd)(CO)2* → Ir(CO)2* + Me-amd*", "note": "Its top is the highest of several saddles.", "rev-vdW-DF2": [-0.12, 0.31, 7.0, 7.6, 8.0], "r²SCAN+rVV10": [-0.17, 0.24, 7.7, 8.2, 8.5], "optB88-vdW": [-0.16, 0.33, 6.8, 7.4, 7.9], "RPBE": [-0.07, 0.81, 1.7, 3.2, 4.3], "bonds_at_the_saddle": "Ir–N 2.21 Å", "log10_prefactor": 10.3}, {"step": "Ir(Me-amd)(CO)2* → Ir(CH3NC(CH3)NCH2)(CO)2* + H*", "values": "as above"}, {"step": "Ir(Me-amd)(CO)2* → Ir(Me-amd)(CO)2(g)", "rev-vdW-DF2": [3.39, 3.39, -16.7, -10.5, -6.2], "r²SCAN+rVV10": [3.96, 3.96, -22.7, -15.5, -10.4], "optB88-vdW": [3.36, 3.36, -16.3, -10.2, -6.0], "RPBE": [1.46, 1.46, 3.9, 6.5, 8.3], "log10_prefactor": 19.3}], "BH3*": [{"step": "BH3* → BH2* + H*", "note": "In DFT further bonds parted beyond its top.", "rev-vdW-DF2": [0.0, 0.01, 12.9, 13.0, 13.0], "r²SCAN+rVV10": [-0.03, 0.02, 12.8, 12.9, 12.9], "optB88-vdW": [0.0, 0.0, 13.0, 13.1, 13.1], "RPBE": [0.03, 0.03, 13.0, 13.1, 13.1], "bonds_at_the_saddle": "B–H 1.39 Å", "log10_prefactor": 13.1}, {"step": "BH3* → BH3(g)", "rev-vdW-DF2": [2.78, 2.78, -13.2, -8.0, -4.4], "r²SCAN+rVV10": [3.21, 3.21, -17.8, -11.8, -7.6], "optB88-vdW": [2.49, 2.49, -10.1, -5.4, -2.2], "RPBE": [2.15, 2.15, -6.5, -2.4, 0.4], "log10_prefactor": 16.5}], "Me-amd*": [{"step": "Me-amd* → CH3NC(CH3)NCH2* + H*", "rev-vdW-DF2": [-0.35, 0.68, 7.0, 8.0, 8.8], "r²SCAN+rVV10": [-0.44, 0.63, 7.5, 8.5, 9.2], "optB88-vdW": [-0.25, 0.82, 5.5, 6.8, 7.7], "RPBE": [-0.11, 0.92, 4.4, 5.9, 7.0], "bonds_at_the_saddle": "C–H 1.41 Å", "log10_prefactor": 14.0}], "CO*": [{"step": "CO* → CO(g)", "values": "as above"}, {"step": "CO* → C* + O*", "rev-vdW-DF2": [1.25, 3.12, -20.5, -14.8, -10.8], "r²SCAN+rVV10": [1.18, 3.24, -21.8, -15.9, -11.8], "optB88-vdW": [1.36, 3.23, -21.7, -15.8, -11.7], "RPBE": [1.66, 3.49, -24.5, -18.1, -13.6], "bonds_at_the_saddle": "C–O 1.82 Å", "log10_prefactor": 12.6}]}, "the_precursor_alone": {"about": "One dose and purge of the precursor on the clean face at 400 °C, in rev-vdW-DF2's simulation.", "gases_given_off_less_taken_up_per_nm2": {"CO(g)": 350, "Ir(Me-amd)(CO)2(g)": -180, "H2(g)": 150, "CH3NC(CH3)NCH2(g)": 140, "HCN(g)": 39, "CH3CN(g)": 38, "C2H2(g)": 16}, "left_on_each_nm2": {"C*": 3.0, "CH*": 1.3, "C2*": 1.0, "CHC*": 0.31}, "one_of_its_routes": "Ir(Me-amd)(CO)2(g) → Ir(s) + CH3NC(CH3)NCH2(g) + 2 CO(g) + 1/2 H2(g)", "steps": [{"step": "Ir(Me-amd)(CO)2(g) → Ir(Me-amd)(CO)2*", "values": "as above"}, {"step": "Ir(Me-amd)(CO)2* → Ir(Me-amd)(CO)* + CO*", "values": "as above"}, {"step": "Ir(Me-amd)(CO)* → Ir(Me-amd)* + CO*", "rev-vdW-DF2": [0.04, 0.57, 8.9, 9.9, 10.7], "r²SCAN+rVV10": [0.1, 0.67, 7.8, 9.1, 10.0], "optB88-vdW": [0.02, 0.54, 9.3, 10.3, 11.0], "RPBE": [-0.7, 0.0, 13.0, 13.1, 13.1], "bonds_at_the_saddle": "Ir–C 2.47 Å", "log10_prefactor": 15.0}, {"step": "Ir(Me-amd)* → Ir* + Me-amd*", "rev-vdW-DF2": [0.26, 0.58, 4.8, 5.9, 6.6], "r²SCAN+rVV10": [0.22, 0.55, 5.0, 6.0, 6.8], "optB88-vdW": [0.27, 0.55, 5.0, 6.0, 6.8], "RPBE": [0.82, 1.25, -2.4, -0.1, 1.6], "bonds_at_the_saddle": "Ir–N 2.60 Å", "log10_prefactor": 10.9}, {"step": "Me-amd* → CH3NC(CH3)NCH2* + H*", "values": "as above"}, {"step": "CH3NC(CH3)NCH2* → CH3NC(CH3)NCH2(g)", "values": "as above"}, {"step": "CO* → CO(g)", "times": "2", "values": "as above"}, {"step": "2 H* → H2*", "times": "1/2", "values": "as above"}, {"step": "H2* → H2(g)", "times": "1/2", "values": "as above"}, {"step": "Ir* → Ir(s)", "values": "as above"}]}, "by_thermodynamics": {"about": "Each reactant's most favourable overall reaction by itself or with the film, whatever its rate, among the calculated solids and this network's gases, by rev-vdW-DF2's free energy at 300 °C.", "Ir(Me-amd)(CO)2": {"reaction": "Ir(Me-amd)(CO)2(g) → Ir(s) + 11/4 C(s) + CO2(g) + N2(g) + 9/4 CH4(g)", "electronic energy, and free energy at 200, 300 and 400 °C with each gas at 1 bar, in eV": {"rev-vdW-DF2": [-2.71, -4.66, -5.02, -5.37], "r²SCAN+rVV10": [-2.84, -4.79, -5.15, -5.5], "optB88-vdW": [-2.67, -4.62, -4.98, -5.33], "RPBE": [-2.54, -4.49, -4.85, -5.2]}, "agreement": "The functionals agree on the sign at 300 °C, where they differ by up to 0.30 eV, or 6% of its mean size."}, "B2H6": {"reaction": "2 Ir(s) + B2H6(g) → 2 IrB(s) + 3 H2(g)", "electronic energy, and free energy at 200, 300 and 400 °C with each gas at 1 bar, in eV": {"rev-vdW-DF2": [-0.9, -2.27, -2.48, -2.7], "r²SCAN+rVV10": [-0.87, -2.24, -2.45, -2.67], "optB88-vdW": [-0.77, -2.14, -2.35, -2.57], "RPBE": [-0.65, -2.02, -2.23, -2.45]}, "agreement": "The functionals agree on the sign at 300 °C, where they differ by up to 0.25 eV, or 11% of its mean size."}}, "decomposition_in_the_gas": {"method": "Single points in Gaussian bases in our DFT code, on PBE0-D3(BJ) structures, for the single steps that a search with the learned potential OrbMol-v2 found likeliest. Saddles have transition-state theory's rates, and bonds that break without one a ceiling, from rejoining at every collision. The rates are for 10 Pa of the vapour in 100 Pa of N2, and are forward ones alone, so less is lost where the products rejoin. Surfaces, chains and routes of several steps aren't counted, and can be far faster. Against 5 measured rates of silanes' and aluminium alkyls' eliminations at high pressure, the rates were off by a mean factor of 18.1 in ωB97M-V, 19.8 in PBE0-D3(BJ) and 86.0 in r²SCAN-D4. As free-energy barriers, in ωB97M-V, 8 differences between them of over 0.2 eV (0.68 on average) were 29% off, and 100% had the right sign. So ωB97M-V missed our pass mark (tenfold, with differences under 50% off and 85% right in sign). No transition metal's rate was checked, nor the slowing at low pressure. These rates aren't in the simulation.", "Ir(Me-amd)(CO)2": {"fastest_at_400_°C": "Ir(Me-amd)(CO)2 → Ir(Me-amd)(CO) + CO", "log10 of a ceiling on the calculated channels' forward rate per second at 200, 300 and 400 °C": {"ωB97M-V": [-10.6, -5.5, -1.9], "PBE0-D3(BJ)": [-13.8, -8.2, -4.2], "r²SCAN-D4": [-14.9, -9.1, -5.0], "ωB97M(2)": [-12.5, -7.1, -3.3], "CCSD(T)": [-11.4, -6.2, -2.5]}}, "B2H6": {"fastest_at_400_°C": "BH3 → BH + H2", "doubts": ["These are the rates of the route through single BH3 alone, and neither the vapour's rate nor a ceiling on it: at 300 °C it's mostly oligomers, which may decompose far faster by themselves.", "The splitting of B2H6 isn't counted as decomposition. In ωB97M-V, under 0.1% of the formula units in 10 Pa are single BH3 at 100 °C, and 12.3% at 400 °C. The total lacks their reactions with each other, and the oligomers' own channels."], "log10 of the calculated channels' forward rate per second at 200, 300 and 400 °C": {"ωB97M-V": [-31.9, -23.5, -17.6], "PBE0-D3(BJ)": [-34.6, -25.7, -19.4], "r²SCAN-D4": [-33.9, -25.1, -19.0], "ωB97M(2)": [-32.9, -24.3, -18.2], "CCSD(T)": [-30.6, -22.4, -16.6]}}}}, "simulated_growth": {"about": "Simulated every 25 °C. Growth is the metal's atoms a nm² in the last cycle, and counts from 0.15. It's unlimited, as in chemical vapour deposition, if it's over 30 or if a dose of the precursor by itself still deposits over a quarter as much after 200 to 1,900 s of it, on the shared steps, which lack any traps or routes that this cycle's add. That deposit may then still be changing, by tenfold or more. What one reactant deposits otherwise is named at about that share, and etching is a net loss of the metal. Such rates assume an endless supply of gas. Self-limited growth needn't be saturated, since the cycle may clear the residues that stop a reactant by itself. A window is where growth is self-limited, the metal's share of the deposit is within 9 at.% of the film's, the precursor doesn't go on depositing with its residues, and no foreign solid is named. One is named only if it's favoured at the end of every dose (in unlimited growth, of the precursor's), among the elements and the incomplete set of compounds, nearly all binary, that were calculated. The face also has to hold over one atom a nm² of each of its foreign elements, even if only in whole ligands, so a solid may be favoured within a window too. Of several, the one that gains most for each of its atoms is named, though another may be more stable. All four functionals put every checked deposition from a halide, a carbonyl or RuO4 too far uphill, by about half of its enthalpy's mean size, so a lack of growth, or etching, may be false even where they agree.", "doubt": "The precursor's carbon has no sink in the model's main runs, so any that stays shuts the face, and limits the growth by assumption. A lack of deposition by the precursor alone, or a window's upper end, is therefore no sign that it's stable. In the other limit, if its carbon can also become graphite with no barrier, which may be too easy, the precursor alone first goes on depositing at 175 °C in rev-vdW-DF2. Only bare C atoms and chains become graphite, so any other fragments can jam the face, and delay that by over 100 K. Growth counts as self-limited at 650 °C in RPBE, though it's unlimited at a lower temperature. Only thresholds tell the two apart, so it may still rise in step with the dose. Near or below the simulated amounts of B*, DFT's layers rebuild the face or react, so their saturation is unsure, and a real face may go on reacting.", "rev-vdW-DF2": {"outcomes": {"50 °C": "no growth of Ir, with solid B13C2 favoured", "75 °C": "no growth of Ir, with solid B favoured", "100 to 150 °C": "no growth of Ir, with solid BN favoured", "175 °C": "unlimited growth, with solid BN favoured", "200 to 225 °C": "no growth of Ir, with solid B favoured", "250 to 300 °C": "unlimited growth, with solid B favoured", "325 to 575 °C": "unlimited growth, with solid BN favoured", "600 to 650 °C": "unlimited growth, with solid B13C2 favoured"}, "°C": [100, 150, 200, 250, 300, 350, 400], "Ir in a cycle": [0.019, 0.07, 0.1, 0.36, 4.3, 30, 170], "Ir from the precursor alone, with no sink for its carbon": [0.025, 0.022, 0.056, 0.21, 2.4, 26, 170], "Ir from the precursor alone, if its residues can form solids, and its carbon graphite, with no barrier": [0.025, 0.026, 0.55, 5.0, 35, 300, 1600], "still_changing_in_the_last_cycle": "175 to 200 °C", "earlier_cycles_that_did_grow_where_the_last_doesn't,_if_ten_or_more": {"200 °C": 74, "225 °C": 23}, "C left in broken ligands by its first dose": [7.5, 12, 14, 8.9, 11, 11, 7.0], "at_150_°C_where_the_cycles_give_no_growth": {"left_on_each_nm2": {"B*": 24, "CHNC(CH3)NC*": 3.3, "CHCNCH*": 0.21}, "most_limiting_step": "Ir(Me-amd)(CO)2* → Ir(CH3NC(CH3)NCH2)(CO)2* + H*, in the dose and purge of Ir(Me-amd)(CO)2. Its barrier on the bare face is 0.47 eV. Made ten times faster both ways, it raises the growth a few cycles later from 0.07 to 0.26, the most of 8 tried that pile up no residue. Over the last 20 of 200 more cycles the mean growth is 0.21 with that haste, and 0.069 without."}}, "r²SCAN+rVV10": {"outcomes": {"50 to 75 °C": "no growth of Ir, with solid B favoured", "100 to 200 °C": "no growth of Ir, with solid BN favoured", "225 to 250 °C": "no growth of Ir, with solid B favoured", "275 to 325 °C": "unlimited growth, with solid B favoured", "350 to 650 °C": "unlimited growth, with solid BN favoured"}, "°C": [100, 150, 200, 250, 300, 350, 400], "Ir in a cycle": [0.0075, 0.016, 0.13, 0.13, 1.4, 5.9, 28], "Ir from the precursor alone, with no sink for its carbon": [0.0091, 0.0076, 0.072, 0.11, 0.45, 3.7, 28], "Ir from the precursor alone, if its residues can form solids, and its carbon graphite, with no barrier": [0.0091, 0.008, 0.12, 1.4, 6.5, 52, 450], "still_changing_in_the_last_cycle": "225 °C", "earlier_cycles_that_did_grow_where_the_last_doesn't,_if_ten_or_more": {"200 °C": 40, "225 °C": 51, "250 °C": 18}, "C left in broken ligands by its first dose": [8.1, 9.5, 15, 13, 7.8, 12, 8.5], "at_250_°C_where_the_cycles_give_no_growth": {"left_on_each_nm2": {"B*": 24, "CHCNCH*": 4.2, "CH*": 0.43}, "most_limiting_step": "Ir(Me-amd)(CO)2* → Ir(CH3NC(CH3)NCH2)(CO)2* + H*, in the dose and purge of Ir(Me-amd)(CO)2. Its barrier on the bare face is 0.40 eV. Made ten times faster both ways, it raises the growth a few cycles later from 0.13 to 0.52, the most of 18 tried that pile up no residue. Over the last 20 of 200 more cycles the mean growth is 0.52 with that haste, and 0.13 without."}}, "optB88-vdW": {"outcomes": {"50 °C": "no growth of Ir, with solid B13C2 favoured", "75 °C": "no growth of Ir, with solid B favoured", "100 to 150 °C": "no growth of Ir, with solid BN favoured", "175 to 650 °C": "unlimited growth, with solid BN favoured"}, "°C": [100, 150, 200, 250, 300, 350, 400], "Ir in a cycle": [0.052, 0.12, 0.5, 1.8, 24, 130, 400], "Ir from the precursor alone, with no sink for its carbon": [0.03, 0.064, 0.26, 1.4, 19, 120, 400], "Ir from the precursor alone, if its residues can form solids, and its carbon graphite, with no barrier": [0.03, 0.079, 0.9, 8.7, 76, 370, 1100], "still_changing_in_the_last_cycle": "100 to 125 and 200 °C", "earlier_cycles_that_did_grow_where_the_last_doesn't,_if_ten_or_more": {"100 °C": 25, "125 °C": 20, "150 °C": 17}, "C left in broken ligands by its first dose": [7.2, 12, 13, 9.6, 10, 10, 5.7], "at_150_°C_where_the_cycles_give_no_growth": {"left_on_each_nm2": {"B*": 24, "CHNC(CH3)NC*": 3.2, "CHCNCH*": 0.17, "CNH*": 0.16}, "most_limiting_step": "Ir(Me-amd)(CO)2* → Ir(CH3NC(CH3)NCH2)(CO)2* + H*, in the dose and purge of Ir(Me-amd)(CO)2. Its barrier on the bare face is 0.52 eV. Made ten times faster both ways, it raises the growth a few cycles later from 0.12 to 0.49, the most of 8 tried that pile up no residue. Over the last 20 of 200 more cycles the mean growth is 0.36 with that haste, and 0.12 without."}}, "RPBE": {"outcomes": {"50 to 75 °C": "no growth of Ir, with solid BN favoured", "100 to 175 °C": "no growth of Ir, with solid B favoured", "200 °C": "unlimited growth, with solid BN favoured", "225 to 275 °C": "unlimited growth, with solid B favoured", "300 to 400 °C": "no growth of Ir, with solid B favoured", "425 to 500 °C": "unlimited growth, with solid B favoured", "525 to 625 °C": "no growth of Ir, with solid B favoured", "650 °C": "self-limited growth, with solid B favoured"}, "°C": [100, 150, 200, 250, 300, 350, 400], "Ir in a cycle": [0.0055, 0.035, 0.22, 0.22, 0.14, 0.14, 0.15], "Ir from the precursor alone, with no sink for its carbon": [0, 0.019, 0.15, 0.12, 0.051, 0.049, 0.048], "Ir from the precursor alone, if its residues can form solids, and its carbon graphite, with no barrier": [0, 0.019, 0.22, 0.42, 1.0, 0.14, 0.14], "still_changing_in_the_last_cycle": "100, 200 and 250 to 650 °C", "earlier_cycles_that_did_grow_where_the_last_doesn't,_if_ten_or_more": {"300 °C": 81, "325 °C": 86, "350 °C": 92, "375 °C": 94, "400 °C": 99}, "C left in broken ligands by its first dose": [0.17, 0.79, 1.4, 1.4, 1.7, 1.2, 0.97], "at_175_°C_where_the_cycles_give_no_growth": {"left_on_each_nm2": {"B*": 24, "CO*": 2.8, "CNH*": 0.38, "CH*": 0.35}, "most_limiting_step": "None was confirmed. Making CO* → CO(g) ten times faster both ways raises the growth a few cycles later from 0.15 to 0.45, the most of 13 tried that pile up no residue, but that gain fades. Over the last 20 of 200 more cycles the mean growth is 0.18 with that haste, and 0.14 without. No other step was followed so long."}}, "rev-vdW-DF2, if every adsorbate crowds every other": {"50 to 125 °C": "no growth of Ir, with solid IrB favoured", "150 to 650 °C": "no growth of Ir, with solid B favoured"}}, "one_simulated_cycle": {"about": "Cycle 100 of rev-vdW-DF2's simulation at 175 °C, on each nm². Only the largest amounts are given.", "doses": [{"dose": "Ir(Me-amd)(CO)2", "gases_given_off_less_taken_up": {"CO(g)": 0.4, "Ir(Me-amd)(CO)2(g)": -0.2, "CH3NC(CH3)NCH2(g)": 0.19, "H2(g)": 0.072, "BH3(g)": 0.038, "CH3CN(g)": 0.0083}, "left_after_its_purge": {"B*": 24, "CHNC(CH3)NC*": 2.0, "CHCNCH*": 1.7, "CNH*": 0.062}}, {"dose": "B2H6", "gases_given_off_less_taken_up": {"H2(g)": 0.056, "BH3(g)": -0.038, "CH3CN(g)": 0.018, "HCN(g)": 0.0093}, "left_after_its_purge": {"B*": 24, "CHNC(CH3)NC*": 2.0, "CHCNCH*": 1.7, "CNH*": 0.061}}]}, "simulated_window_up_to_400_°C": {"rev-vdW-DF2": "none", "r²SCAN+rVV10": "none", "optB88-vdW": "none", "RPBE": "none", "agreement": "No functional has one.", "rev-vdW-DF2, if every adsorbate crowds every other": "none"}}